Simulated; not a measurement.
{"formula": "GaCrSe3", "space_group": "Pnma", "property": "lattice thermal conductivity", "of": {"temperature_K": 300}, "method": {"name": "the phonons' Boltzmann equation with three-phonon, four-phonon and isotope scattering but none by spins, and wave-like tunnelling between branches, on forces from r²SCAN", "program": "The DFT code, phono3py 4.13 and FourPhonon 1.3, with our own scripts for the force constants", "known_error": "In our test of r²SCAN near 300 K on 44 crystals that are bonded in three dimensions, it lay typically 13% above single crystals' measured values and 50% above polycrystals', and one in ten was off by a factor of 2. None of those was a metal or a magnet, or held hydrogen."}, "notes": ["The conductivity is a mean over directions, for the perfect lattice as it is at 0 K, whether or not that survives to this temperature.", "The force constants were fitted to the forces in 70 randomly displaced supercells, with Born charges found by perturbation theory with PBEsol+U, on the crystal as relaxed in that, with a U of 2.8 eV on Cr.", "The forces are those of the antiferromagnetic state that was calculated, at 0 K. Heat that the spins carry is left out, and so is their scattering of phonons. That scattering would lower the lattice's part, above all where the spins are disordered. In our test at 300 K, MnF₂, MnO and MnTe, and NiO and Fe₂O₃ with a U, came out at 0.7 to 1.4 times their measured conductivities, but Cr₂O₃ at 3.4 times.", "The strongest bonds set the cubic forces' share, which says little of a loosely held atom.", "The carriers' medians are weighted by the heat that each mode carries, and that of the free path needn't be the product of the other two. These medians follow whichever modes still carry the heat, so more scattering can raise them.", "The carriers' speed along a direction is only its part that way, and the figures that name no direction are of the mean.", "Branches are counted from the lowest at each wavevector.", "The phonons' mesh has 325 wavevectors, and a listed mode's share of the heat is that of all its equivalent wavevectors together. The modes nearest Γ also stand for the longer waves that the mesh misses, so their shares, and those of the lowest frequencies, depend on the mesh.", "Tunnelling between branches is in the conductivity, and is left out of the shares of the heat and of the medians.", "The grains' walls are taken to scatter every phonon. The values by axis within one grain have the bulk crystal's tunnelling.", "An element's sites are numbered in the order in which the structure lists them.", "The heat capacity and the diffusivity too are the vibrations' alone.", "Wavevectors q are in the reciprocal axes of the conventional cell.", "The remaining notes are on the crystal's structure and ground state.", "r²SCAN can choose the wrong magnetic order, or give one to a crystal that really has none."], "caution": "The crystal's structure or ground state is in some doubt; see the notes after the results.", "values": {"conductivity_W_per_m_K": 9.9, "conductivity_by_axis_W_per_m_K": {"a": 5.2, "b": 19, "c": 5.8}, "isotopically_pure_conductivity_W_per_m_K": 10, "conductivity_in_100_nm_grains_W_per_m_K": 4.9, "conductivity_by_axis_within_one_100_nm_grain_W_per_m_K": {"a": 1.9, "b": 10, "c": 2.2}, "frequency_below_which_heat_is_carried_in_100_nm_grains_cm-1": {"50%": 62, "90%": 108}, "percent_of_heat_by_the_lowest_three_branches_in_100_nm_grains": 34, "lattice_thermal_diffusivity_mm2_per_s": 6.2, "isochoric_heat_capacity_MJ_per_m3_K": 1.61, "heat_carriers": {"median_free_path_nm": 100, "median_speed_km_per_s": 1.9, "median_lifetime_ps": 49, "percent_of_heat_capacity_that_carries_half_the_heat": 1.4}, "heat_carriers_along_the_best_direction": {"median_speed_km_per_s": 1.7, "median_lifetime_ps": 26, "percent_of_heat_capacity_that_carries_half_the_heat": 2.1}, "heat_carriers_along_the_worst_direction": {"median_speed_km_per_s": 1.5, "median_lifetime_ps": 96, "percent_of_heat_capacity_that_carries_half_the_heat": 0.22}, "frequency_below_which_heat_is_carried_cm-1": {"50%": 39, "90%": 89}, "percent_of_heat_by_frequency_cm-1": {"0 to 20": 22, "20 to 40": 30, "40 to 60": 14, "60 to 80": 19, "80 to 100": 8, "100 to 120": 4, "over 120": 3}, "percent_of_heat_by_branch": {"1": 24, "2": 19, "3": 9, "4": 13, "5": 6, "6": 4, "7 to 60": 27}, "modes_that_carry_the_most_heat": [{"branch": 1, "at": "q = (0, 0, 1/5)", "equivalent_wavevectors": 2, "frequency_cm-1": 10, "speed_km_per_s": 1.9, "lifetime_ps": 970, "percent_of_heat": 3.0}, {"branch": 1, "at": "q = (0, 1/13, 0)", "equivalent_wavevectors": 2, "frequency_cm-1": 14, "speed_km_per_s": 2.1, "lifetime_ps": 490, "percent_of_heat": 2.5}, {"branch": 4, "at": "q = (0, 1/13, 1/5)", "equivalent_wavevectors": 4, "frequency_cm-1": 35, "speed_km_per_s": 3.7, "lifetime_ps": 100, "percent_of_heat": 2.5}, {"branch": 2, "at": "q = (1/5, 0, 0)", "equivalent_wavevectors": 2, "frequency_cm-1": 16, "speed_km_per_s": 2.3, "lifetime_ps": 330, "percent_of_heat": 2.0}, {"branch": 4, "at": "q = (1/5, 1/13, 1/5)", "equivalent_wavevectors": 8, "frequency_cm-1": 38, "speed_km_per_s": 3.0, "lifetime_ps": 65, "percent_of_heat": 1.9}, {"branch": 2, "at": "q = (0, 0, 1/5)", "equivalent_wavevectors": 2, "frequency_cm-1": 13, "speed_km_per_s": 2.2, "lifetime_ps": 450, "percent_of_heat": 1.9}, {"branch": 1, "at": "q = (1/5, 1/13, 1/5)", "equivalent_wavevectors": 8, "frequency_cm-1": 18, "speed_km_per_s": 1.9, "lifetime_ps": 160, "percent_of_heat": 1.8}, {"branch": 4, "at": "q = (1/5, 1/13, 0)", "equivalent_wavevectors": 4, "frequency_cm-1": 36, "speed_km_per_s": 3.6, "lifetime_ps": 72, "percent_of_heat": 1.7}], "heat_capacity_weighted_anharmonic_linewidth_percent_of_frequency": 0.66, "cubic_forces_at_classical_thermal_displacements_percent_of_harmonic": 17, "four_phonon_percent_of_heat_carrying_phonons_scattering": 5, "tunnelling_percent_of_conductivity": 1}, "structure": {"cell": {"a": 10.268, "b": 3.762, "c": 12.494}, "sites": [["Ga", "4c", 0.2344, 0.25, 0.2066], ["Cr", "4c", 0.4032, 0.25, 0.89], ["Se", "4c", 0.2655, 0.25, 0.3955], ["Se", "4c", 0.4091, 0.25, 0.6817], ["Se", "4c", 0.4271, 0.25, 0.0952]], "relaxed_in": "r²SCAN", "starting_structure": "a measured one from the Crystallography Open Database"}, "ground_state": {"method": "r²SCAN", "program": "dft", "energy_above_hull_meV_per_atom": 0, "magnetic_order": "antiferromagnetic"}, "notes_on_the_results": {"notes": ["The conductivity would be 6% higher without four-phonon scattering, and 4% lower in the relaxation-time approximation.", "Our own correction for the longest sound waves, which phono3py's mesh samples poorly, gives 12% of the conductivity.", "By the fitted force constants, the lowest optical mode at Γ is 27 cm⁻¹, with 62% of its kinetic energy on Se (30% on Se2 and 24% on Se1) and 31% on Ga; and the lowest mode of the waves that double the cell, at q = (0, 0, 1/2), is 25 cm⁻¹, moving the atoms mostly along b, with 66% of its kinetic energy on Se (23% on Se1 and 22% on Se2), 19% on Ga and 15% on Cr. Under 40 cm⁻¹ the fit can be off by tens of cm⁻¹, and can hide a weak instability.", "A separate calculation of its harmonic spectrum, by frozen waves, found no imaginary mode at its own wavevectors.", "The remaining notes are on the crystal's structure and ground state.", "Without a U, the gap in r²SCAN of a compound with moments on an open d shell can be several times too narrow."]}, "run_times": {"this_property": ["Drawing of randomly displaced supercells: 2 s on 4 vCPUs (AMD EPYC).", "r²SCAN single point, 74 runs (spin-polarised): from 50 s (60 atoms, 2×2×2 k-mesh) to 3.0 min (100 atoms, 2×2×2 k-mesh) on 16 vCPUs (AMD EPYC), summing to 1.9 h.", "PBEsol+U single point (20 atoms, 20 k-points, spin-polarised): 28 s on 4 vCPUs (AMD EPYC).", "PBEsol+U single point, 2 runs (20 atoms, spin-polarised): 22 s (96 k-points) and 22 s (84 k-points) on 16 vCPUs (AMD EPYC).", "PBEsol+U relaxation (20 atoms, 48 k-points, spin-polarised, 6 steps): 60 s on 16 vCPUs (AMD EPYC).", "PBEsol+U single point with band energies, 3 runs (20 atoms, 84 k-points, spin-polarised): from 20 s (bands at 9 k-points) to 55 s (bands at 95 k-points) on 16 vCPUs (AMD EPYC), summing to 1.7 min.", "PBEsol+U DFPT permittivity and Born charges with their ground state (20 atoms, 60 k-points, 576-point k-mesh for the field's response in a reduced basis, spin-polarised): 10 min on 32 vCPUs (AMD EPYC).", "phono3py and FourPhonon, phonon Boltzmann transport with three-phonon scattering and randomly sampled four-phonon processes, after a fit of force constants to given forces (20 atoms, 325 three-phonon q-points): 3.0 min on 16 vCPUs (Intel Xeon).", "Together these used 38 vCPU-hours."]}}